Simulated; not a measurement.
{"material": "amorphous SiO₂/largely crystalline HfO₂ with an oxide layer of 50% Nd and 50% Sc, at 3.6×10¹⁴ cations/cm²", "family": "thinner and thicker dipole layers between amorphous silica and largely crystalline hafnia", "design": {"dopant": "Sc", "codopant": "Nd", "share": 50, "cations": 4}, "added_cations_1e14_per_cm2": {"Nd": 1.81, "Sc": 1.81}, "method": "Learned potentials made this structure. NEP89 quenched the two films, and PET-MAD relaxed them, and then, with every mass set to 25 u, melted the middle of the stack at 5000 K, held it at 3200 K for 4.5 ps, cooled it to 1400 K in 9 ps and then to 100 K, and relaxed it. r²SCAN in our DFT code at 500 eV (PAW, Γ point, dipole correction) then relaxed it for up to 12 steps, towards 0.12 eV/Å. Atoms tagged 0 stayed where the potentials put them, and those tagged 2 moved as one body. The undoped stacks' and crystalline oxides' values were calculated beforehand in our DFT code, with the same PAW files. A threshold shift is the vacuum step of a blank, which is the same stack with a layer of HfO₂, less this stack's. The learned potential is poor for open 4f shells, so it melted La in place of Nd, and only the DFT relaxation tells the two apart. There Nd is trivalent, with its 4f electrons held in the core, so their levels are left out of the gap. The blank's layer has as many cations as this one. What HSE06 adds to the blank is taken from a blank with eight. No cell was tested for whether bonds still join the silica to the hafnia.", "check_against_measurements": "At this dose the method failed its check. With La, Al and Y, mean shifts from the blank were 0.165 V off, where predicting no shift gives 0.166, though the three came out in the measured order. From the stack with no layer, which wasn't the check's zero, they were 0.05 V off. The measured values were interpolated or scaled from other doses, and the other elements and quantities are unchecked at this one. No measured shift was compared for Nd. Measured with Sc alone, in other stacks: −0.05 V for a whole film of its oxide, with fixed charge taken out (Adachi et al., ECS Transactions 11(4), 157, 2007).", "limits": "There is no silicon channel, gate metal or fixed charge, and the layer was put at the interface by hand. The potentials have no explicit long-range electrostatics. PET-MAD's energies favour large dipoles more than r²SCAN's do, so it probably exaggerates differences between layers. The slab's free faces can set its gap. The melt's height is fixed by an assumed volume for each oxide, which the added thickness mostly repeats.", "note": "This is one small glass. Its step scatters from glass to glass by 0.6 to 1.2 V, depending on the layer, so only the mean of many is a prediction. A state's shares are as our DFT code divides it among the atoms, and another division would give other shares.", "caution": "Some of these results are doubtful; see the notes after them.", "zero_of_the_shifts": "The blank only adds HfO₂ to HfO₂, which should shift nothing, yet its vacuum step lies 0.21 ± 0.05 V from that of the stack with no layer, for an unknown cause. So the zero of these shifts is unsure by about that much, and those from the blank were mostly more negative than the measured ones.", "threshold_shift_of_all_cells_V": {"mean": -0.239, "standard_error": 0.07, "cells": 127, "mean_from_the_stack_with_no_layer": -0.028}, "r2SCAN": {"vacuum_step_hafnia_less_silica_eV": -1.429, "slab_gap_eV": 4.415, "highest_filled_state_shares": {"O": 0.95, "Si": 0.0, "Hf": 0.04, "Nd": 0.0, "Sc": 0.0}, "lowest_empty_state_shares": {"O": 0.41, "Si": 0.0, "Hf": 0.58, "Nd": 0.0, "Sc": 0.01}, "threshold_shift_V": -0.389, "largest_force_left_eV_per_angstrom": 0.05, "dopants": {"Nd": {"effective_coordination_number": 4.8, "oxygen_bond_angstrom": 2.363, "share_of_its_oxygens_on_Si": 0.27, "share_of_its_oxygens_on_Hf": 0.82}, "Sc": {"effective_coordination_number": 3.94, "oxygen_bond_angstrom": 2.028, "share_of_its_oxygens_on_Si": 0.33, "share_of_its_oxygens_on_Hf": 0.78}}, "Si_O_Si_bridges": 43, "oxygens_on_one_Si": 10, "O_O_bonds": 0}, "structure_from_the_learned_potentials": {"cell_angstrom": [10.5, 10.5, 28.0], "elements": "O O O Si O O Si Si O O O O O O Si O O Si Si O O O Si O O Si Si Si Si O O O Si Si O O O O O O O O O Si O Si O O O O O O Si Si Si O Si O Si O Si O O Si O Si Si O O O O O O O Hf Hf O O O Hf O O O Hf O Hf Hf O O O O Hf O Hf O O Hf O Hf O Hf O O Hf O Hf O O O O O O Hf O O O O Hf Hf Hf O O O O O Hf O Hf O O O Hf Hf Hf O O Hf O Hf O O O O O O O Nd O Sc Sc O O Nd O", "tags": "0101010001001100011110011111000000101000011100110011001110000000111100112121111221111222211111112111122221221222211122112221111212112112212211211111111111", "positions_angstrom": [[1.491, 1.993, 8.886], [2.434, 3.466, 10.713], [9.067, 2.102, 5.38], [6.198, 9.459, 10.922], [9.126, 8.83, 7.538], [0.855, 6.276, 11.594], [10.117, 4.784, 8.262], [3.852, 3.66, 6.549], [1.049, 8.034, 7.605], [5.094, 8.584, 10.171], [8.272, 7.332, 5.538], [5.706, 0.946, 8.107], [7.292, 2.057, 9.951], [0.382, 10.086, 9.165], [5.2, 6.271, 7.164], [8.322, 10.027, 5.343], [3.523, 3.583, 8.109], [0.619, 1.009, 9.845], [2.146, 2.325, 11.863], [8.576, 4.513, 14.361], [9.522, 9.454, 13.523], [2.605, 4.09, 5.637], [10.39, 8.672, 8.54], [9.627, 1.463, 14.238], [8.812, 6.674, 11.888], [8.432, 1.982, 11.125], [7.422, 7.133, 12.669], [8.638, 0.28, 13.652], [1.323, 4.971, 6.011], [8.034, 4.657, 5.734], [4.728, 7.453, 6.158], [4.507, 6.543, 8.611], [7.152, 0.854, 8.858], [3.943, 8.838, 6.454], [2.743, 7.564, 10.33], [4.949, 4.838, 6.459], [5.789, 2.864, 12.073], [9.481, 3.463, 7.558], [6.614, 1.457, 5.661], [8.233, 0.871, 7.639], [0.058, 4.29, 5.272], [7.21, 10.004, 9.758], [3.55, 1.828, 12.579], [3.935, 7.902, 9.3], [1.112, 4.947, 7.64], [1.286, 8.006, 5.992], [9.751, 1.741, 10.226], [4.118, 1.817, 10.013], [4.82, 10.1, 6.027], [6.773, 6.34, 7.425], [7.383, 0.169, 14.654], [10.018, 7.724, 9.789], [9.26, 3.594, 5.941], [5.319, 1.043, 6.517], [2.916, 2.732, 9.329], [5.431, 0.213, 11.666], [4.85, 1.724, 11.484], [9.29, 6.03, 7.622], [9.034, 8.709, 5.913], [0.013, 8.662, 5.264], [8.076, 6.075, 6.541], [2.578, 8.879, 5.604], [1.52, 6.485, 5.515], [8.101, 0.973, 6.016], [3.212, 6.163, 12.675], [2.228, 7.136, 11.84], [9.982, 6.441, 10.778], [9.929, 5.048, 9.855], [3.565, 8.89, 8.033], [4.25, 2.17, 6.121], [6.93, 8.554, 12.03], [8.644, 3.281, 12.082], [6.91, 5.388, 22.03], [7.914, 2.392, 16.695], [4.198, 5.625, 22.13], [6.684, 7.532, 16.177], [3.444, 9.633, 19.978], [5.088, 7.203, 17.689], [3.052, 5.09, 16.476], [4.314, 1.722, 22.169], [8.222, 0.273, 22.172], [6.422, 5.898, 12.425], [2.634, 2.16, 15.933], [9.762, 9.06, 18.135], [7.455, 7.336, 14.32], [6.979, 7.315, 21.343], [1.416, 3.581, 20.56], [5.276, 7.338, 22.562], [10.496, 3.505, 22.149], [7.706, 5.793, 16.823], [7.84, 3.833, 19.042], [9.999, 3.267, 13.719], [0.308, 6.954, 14.806], [0.687, 8.784, 14.299], [8.288, 1.39, 19.871], [1.872, 8.434, 12.72], [9.572, 9.095, 21.965], [2.529, 6.778, 19.208], [3.814, 5.566, 18.311], [8.88, 0.35, 17.668], [9.194, 2.268, 18.237], [8.038, 8.073, 22.736], [8.325, 6.198, 20.198], [9.188, 5.125, 21.723], [5.705, 1.972, 20.736], [1.563, 0.306, 16.787], [2.728, 2.131, 21.087], [4.908, 5.412, 20.315], [0.937, 10.145, 18.726], [2.344, 5.037, 21.566], [2.992, 0.014, 22.329], [8.497, 9.028, 20.254], [6.4, 3.893, 20.581], [6.182, 0.01, 18.572], [3.392, 10.26, 17.312], [10.079, 4.244, 17.468], [10.271, 6.785, 22.209], [4.187, 8.952, 21.799], [6.258, 3.518, 16.598], [7.117, 0.29, 16.674], [4.645, 3.672, 22.644], [5.506, 0.032, 22.289], [8.033, 3.312, 21.628], [0.646, 4.258, 15.13], [10.047, 7.102, 17.988], [8.945, 5.538, 18.461], [5.299, 4.108, 18.192], [9.399, 1.817, 21.506], [5.546, 1.677, 16.327], [0.22, 0.367, 22.116], [0.216, 9.337, 16.357], [4.692, 9.201, 18.335], [6.842, 0.132, 20.663], [1.583, 3.599, 16.875], [8.18, 0.746, 12.146], [2.891, 7.365, 22.025], [1.701, 0.235, 20.596], [5.601, 4.19, 14.828], [1.308, 6.842, 20.818], [5.812, 8.786, 20.396], [0.289, 1.958, 19.959], [0.026, 5.132, 20.107], [0.85, 8.811, 20.932], [2.322, 3.974, 18.763], [0.487, 1.926, 17.301], [1.445, 0.991, 11.265], [4.204, 0.497, 14.899], [7.937, 8.671, 17.054], [9.664, 5.674, 15.587], [6.853, 4.181, 13.134], [2.097, 10.178, 14.881], [5.58, 9.315, 16.196], [3.221, 4.6, 14.15], [1.372, 3.15, 12.974]]}, "structure_after_r2SCAN": {"cell_angstrom": [10.5, 10.5, 28.0], "elements": "O O O Si O O Si Si O O O O O O Si O O Si Si O O O Si O O Si Si Si Si O O O Si Si O O O O O O O O O Si O Si O O O O O O Si Si Si O Si O Si O Si O O Si O Si Si O O O O O O O Hf Hf O O O Hf O O O Hf O Hf Hf O O O O Hf O Hf O O Hf O Hf O Hf O O Hf O Hf O O O O O O Hf O O O O Hf Hf Hf O O O O O Hf O Hf O O O Hf Hf Hf O O Hf O Hf O O O O O O O Nd O Sc Sc O O Nd O", "tags": "0101010001001100011110011111000000101000011100110011001110000000111100112121111221111222211111112111122221221222211122112221111212112112212211211111111111", "positions_angstrom": [[1.491, 1.993, 8.886], [2.45, 3.467, 10.702], [9.067, 2.102, 5.38], [6.171, 9.483, 10.9], [9.126, 8.83, 7.538], [0.872, 6.241, 11.576], [10.117, 4.784, 8.262], [3.852, 3.66, 6.549], [1.049, 8.034, 7.605], [5.072, 8.586, 10.176], [8.272, 7.332, 5.538], [5.706, 0.946, 8.107], [7.272, 2.138, 9.843], [0.364, 10.094, 9.16], [5.2, 6.271, 7.164], [8.322, 10.027, 5.343], [3.523, 3.583, 8.109], [0.595, 1.021, 9.83], [2.118, 2.331, 11.849], [8.437, 4.592, 14.231], [9.419, 9.621, 13.331], [2.605, 4.09, 5.637], [10.39, 8.672, 8.54], [9.529, 1.628, 14.107], [8.838, 6.69, 11.861], [8.406, 2.109, 11.01], [7.437, 7.186, 12.584], [8.543, 0.442, 13.517], [1.323, 4.971, 6.011], [8.034, 4.657, 5.734], [4.728, 7.453, 6.158], [4.507, 6.543, 8.611], [7.152, 0.854, 8.858], [3.943, 8.838, 6.454], [2.698, 7.565, 10.266], [4.949, 4.838, 6.459], [5.753, 2.898, 11.961], [9.481, 3.463, 7.558], [6.614, 1.457, 5.661], [8.233, 0.871, 7.639], [0.058, 4.29, 5.272], [7.202, 10.022, 9.758], [3.534, 1.842, 12.554], [3.924, 7.899, 9.291], [1.112, 4.947, 7.64], [1.286, 8.006, 5.992], [9.735, 1.792, 10.157], [4.086, 1.779, 9.982], [4.82, 10.1, 6.027], [6.773, 6.34, 7.425], [7.273, 0.313, 14.489], [10.036, 7.719, 9.782], [9.26, 3.594, 5.941], [5.319, 1.043, 6.517], [2.911, 2.726, 9.316], [5.395, 0.224, 11.653], [4.821, 1.729, 11.444], [9.29, 6.03, 7.622], [9.034, 8.709, 5.913], [0.013, 8.662, 5.264], [8.076, 6.075, 6.541], [2.578, 8.879, 5.604], [1.52, 6.485, 5.515], [8.101, 0.973, 6.016], [3.226, 6.344, 12.678], [2.196, 7.196, 11.79], [10.003, 6.434, 10.759], [9.932, 5.039, 9.85], [3.565, 8.89, 8.033], [4.25, 2.17, 6.121], [6.962, 8.618, 11.986], [8.623, 3.43, 11.924], [6.736, 5.627, 21.774], [7.752, 2.59, 16.477], [4.024, 5.864, 21.874], [6.542, 7.722, 16.0], [3.272, 9.874, 19.72], [4.933, 7.403, 17.466], [2.948, 5.278, 16.242], [4.14, 1.962, 21.914], [8.048, 0.513, 21.916], [6.401, 6.003, 12.27], [2.505, 2.39, 15.707], [9.621, 9.281, 17.891], [7.498, 7.375, 14.228], [6.805, 7.555, 21.088], [1.242, 3.82, 20.305], [5.102, 7.577, 22.307], [10.322, 3.745, 21.893], [7.498, 5.967, 16.64], [7.696, 4.051, 18.796], [9.923, 3.425, 13.575], [0.173, 7.17, 14.644], [0.585, 8.974, 14.1], [8.11, 1.625, 19.623], [1.745, 8.545, 12.535], [9.398, 9.335, 21.709], [2.377, 7.017, 18.956], [3.662, 5.779, 18.084], [8.74, 0.566, 17.442], [9.055, 2.486, 17.999], [7.864, 8.313, 22.481], [8.151, 6.437, 19.943], [9.014, 5.364, 21.468], [5.531, 2.211, 20.481], [1.407, 0.54, 16.526], [2.554, 2.371, 20.832], [4.734, 5.652, 20.059], [0.793, 10.398, 18.472], [2.17, 5.277, 21.311], [2.818, 0.254, 22.073], [8.323, 9.268, 19.999], [6.226, 4.133, 20.326], [5.984, 0.229, 18.328], [3.243, 10.463, 17.033], [9.932, 4.458, 17.233], [10.097, 7.024, 21.954], [4.013, 9.191, 21.543], [6.12, 3.734, 16.414], [6.966, 0.513, 16.482], [4.471, 3.912, 22.388], [5.332, 0.272, 22.034], [7.859, 3.552, 21.372], [0.54, 4.516, 14.912], [9.87, 7.319, 17.698], [8.799, 5.748, 18.232], [5.15, 4.296, 18.022], [9.225, 2.056, 21.25], [5.402, 1.898, 16.122], [0.046, 0.607, 21.861], [0.054, 9.573, 16.122], [4.512, 9.404, 18.099], [6.668, 0.372, 20.408], [1.426, 3.823, 16.647], [8.073, 0.91, 12.031], [2.717, 7.605, 21.769], [1.527, 0.475, 20.34], [5.455, 4.355, 14.626], [1.134, 7.082, 20.562], [5.638, 9.026, 20.14], [0.108, 2.21, 19.695], [-0.143, 5.375, 19.854], [0.676, 9.051, 20.677], [2.16, 4.218, 18.527], [0.328, 2.154, 17.03], [1.4, 1.006, 11.262], [4.076, 0.637, 14.786], [7.765, 8.87, 16.89], [9.475, 5.922, 15.359], [6.772, 4.28, 12.989], [1.95, 10.403, 14.641], [5.425, 9.499, 15.957], [3.138, 4.652, 14.027], [1.346, 3.18, 12.936]]}, "notes_on_the_results": {"known_limit": "Where our DFT code holds a lanthanide's 4f shell in the core, it uses pslibrary's PAW files with an added f projector. That projector was set by agreement with VASP, so a repeat in VASP isn't wholly independent. "}, "run_times": ["melt and quench of 2 cells with the learned potential PET-MAD, 64 runs (154 atoms): 2,997 to 4,966 s each on 4 vCPUs (AMD EPYC, Intel Xeon).", "r²SCAN relaxation in our DFT code, 128 runs (154 atoms): 98 to 805 s each on 16 vCPUs (AMD EPYC, Intel Xeon).", "HSE06 single point in our DFT code, 4 runs (154 atoms): 372 to 585 s each on 16 vCPUs (AMD EPYC)."]}